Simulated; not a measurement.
{"formula": "Cu2RuO5", "space_group": "C2/m", "property": "electric field gradients and quadrupole couplings", "method": {"name": "r²SCAN+U (U = 3 eV on Cu)", "program": "dft", "known_error": "In our tests on 74 crystals, none a known magnet or with a U, 83 quadrupole couplings lay typically 10% from the measured ones, but small ones can be far off, and in four salts with nearly degenerate d orbitals Fe's Mössbauer splittings were mostly 1.6 to 3 times too large."}, "notes": ["The gradients are for atoms at rest. Vzz is the tensor's principal value of largest size. A coupling is the size of eQVzz/h, for the isotope's tabulated quadrupole moment Q (Stone, IAEA, INDC(NDS)-0833, 2021). A site's number counts its element's sites in the structure's order.", "The gradients are those of the magnetic state, whose order, uneven filling of the orbitals or slight distortion can give a site a gradient or an asymmetry that the structure's symmetry forbids. Where it makes a site's atoms differ, the largest is given. An NQR line leaves out the hyperfine field of that order, which would split it.", "The remaining notes are on the crystal's structure and ground state.", "r²SCAN+U can choose the wrong magnetic order, or give one to a crystal that really has none.", "Where Cu is beyond divalent, the gap and the moments can be false: r²SCAN with a U gave both to LaCuO₃, whose films are paramagnetic metals (Wang et al., arXiv:2504.07369, 2025)."], "caution": "Some of these results are doubtful; see the notes after them.", "structure": {"cell": {"a": 9.565, "b": 6.36, "c": 8.159, "beta": 121.28}, "sites": [["Cu", "4e", 0.25, 0.25, 0], ["Cu", "4i", 0.0532, 0, 0.1981], ["Ru", "4i", 0.3957, 0, 0.6829], ["O", "4i", 0.1545, 0, 0.0343], ["O", "4i", 0.2606, 0, 0.4338], ["O", "4i", 0.3082, 0, 0.8239], ["O", "8j", 0.0324, 0.2792, 0.7547]], "relaxed_in": "r²SCAN+U (U = 3 eV on Cu)", "starting_structure": "a calculated one from the Open Quantum Materials Database"}, "values": {"sites": {"Cu1": {"Vzz_1e21_V_per_m2": -12.7, "asymmetry": 0.14, "Vzz_axis": "at 87° to its shortest bond (to O)", "isotope": "63Cu", "quadrupole_coupling_size_MHz": 67.6, "highest_NQR_line_MHz": 33.9}, "Cu2": {"Vzz_1e21_V_per_m2": 19.4, "asymmetry": 0.03, "Vzz_axis": "towards a neighbouring O", "isotope": "63Cu", "quadrupole_coupling_size_MHz": 103, "highest_NQR_line_MHz": 51.6}, "Ru": {"Vzz_1e21_V_per_m2": -3.05, "asymmetry": 0.91, "isotope": "101Ru", "quadrupole_coupling_size_MHz": 33.9, "highest_NQR_line_MHz": 9.1}, "O1": {"Vzz_1e21_V_per_m2": 1.25, "asymmetry": 0.96, "isotope": "17O", "quadrupole_coupling_size_MHz": 0.773, "highest_NQR_line_MHz": 0.206}, "O2": {"Vzz_1e21_V_per_m2": 9.87, "asymmetry": 0.01, "isotope": "17O", "quadrupole_coupling_size_MHz": 6.11, "highest_NQR_line_MHz": 1.83}, "O3": {"Vzz_1e21_V_per_m2": 8.06, "asymmetry": 0.2, "isotope": "17O", "quadrupole_coupling_size_MHz": 4.99, "highest_NQR_line_MHz": 1.49}, "O4": {"Vzz_1e21_V_per_m2": 9.07, "asymmetry": 0.55, "isotope": "17O", "quadrupole_coupling_size_MHz": 5.61, "highest_NQR_line_MHz": 1.6}}}, "ground_state": {"method": "r²SCAN+U", "program": "dft", "energy_above_hull_meV_per_atom": 90, "magnetic_order": "antiferromagnetic"}, "notes_on_the_results": {"notes": ["By Löwdin's projections, Cu1's d orbitals hold 9.27 electrons, and dxy + dx²−y² − (dxz + dyz)/2 − dz² is −0.57, with z along the axis of Vzz; Cu2's d orbitals hold 9.28 electrons, and dxy + dx²−y² − (dxz + dyz)/2 − dz² is +0.63, with z along the axis of Vzz. These counts move charge from anions to cations, so they compare only between sites with like neighbours, and to about 0.03 electron. A positive imbalance makes Vzz more positive, but uneven p orbitals, which aren't counted, often outweigh it.", "Where the asymmetry is near 1, Vzz's sign and axis say little.", "The remaining notes are on the crystal's structure and ground state.", "The electrons with a U may settle in several states, and this is the lowest that a search found in this cell.", "The crystal has moments on Ru, which has no U, and in our tests on such compounds the gap in r²SCAN+U was typically a third of HSE06's.", "The ground state leaves out spin–orbit coupling, which is strong on Ru, and can change or remove the moments, and with them the order and any gap."]}, "run_times": {"this_property": ["r²SCAN+U single point with electric field gradients (32 atoms, 96 k-points, spin-polarised): 46 s on 16 vCPUs (AMD EPYC).", "r²SCAN+U single point (32 atoms, 96 k-points, spin-polarised): 57 s on 16 vCPUs (AMD EPYC).", "Together these used 27 vCPU-minutes."]}}